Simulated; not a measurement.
{"formula": "Ca2Pd6SiB", "space_group": "R-3m", "property": "orbital make-up of the electronic states", "method": {"name": "r²SCAN, with Löwdin's projections of the states", "program": "our DFT code", "known_error": "In our tests on 61 crystals, our DFT code and VASP agreed within 0.05 eV on a centre and 1 point on a share nine times in ten, but another choice of orbitals often changes a share by 10 to 60% of itself, and typically moves a centre by 0.1 eV, or by 0.3 for an early metal's d and 0.7 for a metal's p."}, "notes": ["Our DFT code projects the states on free atoms' orbitals, made orthogonal by Löwdin's method, and our own script averages over energy, so counts and shares are approximate.", "A shell's centre is the mean energy of the middle 80% of its filled states, over all its element's atoms, and its marks are the means around their 10% and 90% points. Its count includes its share of the bonds, so a formally empty shell has one too.", "Energies are from the Fermi level, and states are counted down to −12 eV, or −17 for Si 3p and B 2p. A shell may have gaps between its marks, so its centre is a mean and needn't be a level. Weight in a distant band can pull a mark far out, and the centre too.", "Densities of states are of both spins, and are converged to about 5%, except beside narrow peaks and in dips. Those at the Fermi level are averaged over about 0.1 eV, so beside a steep edge they take in its tail.", "The rest of the states lies in shells that aren't named, such as most elements' outer s, or in no orbital, as between the atoms. Most metals' empty p shells aren't projected on, so their neighbours' counts and shares take in part of that weight.", "The empty d shell of Ca is projected on for the shares, and not for the counts.", "The d shell of Ca is wide enough to take in part of the neighbours' states, so its weight at the Fermi level can be too high."], "values": {"filled_shells": {"Pd 4d": {"electrons_per_atom": 9.4, "centre_eV": -3.26, "lower_mark_eV": -5.2, "upper_mark_eV": -1.8}, "Si 3p": {"electrons_per_atom": 3.1, "centre_eV": -3.5, "lower_mark_eV": -6.0, "upper_mark_eV": -0.6}, "B 2p": {"electrons_per_atom": 2.5, "centre_eV": -4.31, "lower_mark_eV": -6.4, "upper_mark_eV": -0.5}}, "states_at_the_fermi_level_per_eV_per_atom": 0.35, "mean_states_per_eV_per_atom_in_ranges_from_the_fermi_level": {"−1.5 to 0 eV": 0.33, "−0.3 to 0 eV": 0.35, "0 to 0.3 eV": 0.32, "0 to 1.5 eV": 0.36}, "shares_at_the_fermi_level_percent": {"Pd 4d": 29, "Si 3p": 16, "B 2p": 16, "Ca 3d": 11, "the rest": 27}, "states_at_the_fermi_level_per_eV_per_atom_of_its_element": {"Ca 3d": 0.19, "Pd 4d": 0.17, "Si 3p": 0.57, "B 2p": 0.56}}, "structure": {"cell": {"a": 5.76, "c": 17.983}, "sites": [["Ca", "6c", 0, 0, 0.2802], ["Pd", "18h", 0.1585, 0.8415, 0.1034], ["Si", "3a", 0, 0, 0], ["B", "3b", 0, 0, 0.5]], "relaxed_in": "r²SCAN", "starting_structure": "a calculated one from the Alexandria database"}, "ground_state": {"method": "r²SCAN", "program": "our DFT code", "energy_above_hull_meV_per_atom": 55, "magnetic_order": "none"}, "repeats": [{"of": "the analysis of the shells", "report": ["Our own script projected VASP's r²SCAN states of our DFT code's structure on free atoms' orbitals, made orthogonal by Löwdin's method, so counts and shares are approximate.", "Filled states per atom, of the shells that this analysis covers, with their centre, and in brackets their mean energies around the 10% and the 90% mark: Pd 4d, 9.4 electrons at −3.25 eV (−5.17 to −1.80); Si 3p, 3.1 electrons at −3.52 eV (−6.02 to −0.63); B 2p, 2.6 electrons at −4.35 eV (−6.39 to −0.50).", "Energies are from the Fermi level, and states are counted down to −12 eV, or −17 for Si 3p and B 2p. A shell may have gaps between its marks, and a little weight in a distant band can pull either one far out."]}, {"of": "the analysis of the Fermi level", "report": ["Our own script projected VASP's r²SCAN states of our DFT code's structure on free atoms' orbitals, made orthogonal by Löwdin's method, so counts and shares are approximate.", "States at the Fermi level, per eV and per atom of each element: Ca 3d 0.175, Pd 4d 0.162, Si 3p 0.528 and B 2p 0.523. So the states there are 11% Ca 3d, 30% Pd 4d, 16% Si 3p, 16% B 2p and 27% in other orbitals. The d shell of Ca is wide enough to take in part of its neighbours' states, so its share can be too high.", "All the states, of both spins, per eV and atom: 0.327 at the Fermi level. Below it they average 0.355 over 0.3 eV and 0.326 over 1.5 eV, and above it 0.317 and 0.355.", "Within 1.5 eV of the Fermi level, and averaged over about 0.1 eV, that density is highest (0.87) at the lower end of that range. It is lowest (0.24) at −0.70 eV."]}], "notes_on_the_results": {"notes": ["Within 1.5 eV of the Fermi level the density of states, per eV and atom and averaged over about 0.1 eV, is highest (0.85) at the lower end of that range. Within 1.5 eV of the Fermi level it is lowest (0.24) at −0.70 eV."]}, "run_times": {"this_property": ["Our DFT code, r²SCAN single point with density of states, 2 runs (10 atoms, 8×8×8 k-mesh, 14×14×14 k-mesh for the density of states): 18 to 32 s each on 16 vCPUs (Intel Xeon).", "Of these, the runs added for the analysis of the shells (methods run: r²SCAN) used 8.5 vCPU-minutes.", "Of these, the runs added for the analysis of the Fermi level (methods run: r²SCAN) used 4.8 vCPU-minutes.", "A calculation may also rest on runs that weren't added for it."]}}